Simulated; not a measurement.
{"formula": "Cu2ZnSnSeS3", "space_group": "P1", "property": "point defect", "of": {"defect": "F on S's site", "site": ["S", "1a", 0.8604, 0.8702, 0.2272]}, "method": {"name": "HSE06 supercell at one k-point, with the atoms held where r²SCAN left them after a search in PBEsol, and corrected for its size", "program": "VASP 6.6.1, with our DFT code for the band gap and the permittivities, our DFT code for the step to the valence-band top, and pydefect 0.10.1 for the correction", "known_error": "Twenty donors' levels were 0.13 eV from measured ones on average, but the eight deeper than 0.1 eV were 0.3 off and the worst 1.2. Any check of this hybrid's levels against measurement, here or in the notes, used r²SCAN's step from the supercell's highest filled level to the valence-band top. None was repeated with the hybrid's own step, which is used here. That step is calculated in our DFT code, and is taken to be the same in VASP."}, "notes": ["Charges from +1 to −3 were calculated, in a supercell of 48 atoms whose images lie 10.3 Å apart. There, at one mean-value k-point, away from Γ, VASP relaxed 21 defect structures with PBEsol, and then, with r²SCAN, the best at each charge that the defect held. A relaxation stops, often at its first step in the second functional, once it is predicted to gain under 4 meV more in the first or 8 meV in the second, and that gain is counted. One that runs out of steps may have up to 50 meV left. The size correction (after Kumagai and Oba) uses a static permittivity of 11.3 to 12.0 by axis, from our DFT code's perturbation theory with r²SCAN. That functional gives this crystal a direct gap of only 0.37 eV, so the permittivity is a rough one, from a coarse k-mesh that avoids the points of high symmetry. Of three sites it is on the one that is lowest at a charge of +1, by 0.00 and 0.00 eV in PBEsol. Its other charges were started only there, and on another site its levels may differ.", "Only the nearest neighbours are listed, so longer bonds may be left out.", "The remaining notes are on the crystal's structure and ground state.", "r²SCAN puts Cu's and Ag's filled d levels too high, so such a compound's gap is typically 0.6 to 1.1 eV too narrow, and can close."], "caution": "Some of these results are doubtful; see the notes after them.", "values": {"host_band_gap_eV": 1.16, "stable_charges": [1, -1], "transition_levels": [{"charges": "+1/-1", "above_valence_band_eV": 0.8, "below_conduction_band_eV": 0.36}]}, "structure": {"cell": {"a": 5.484, "b": 5.479, "c": 6.722, "alpha": 114.16, "beta": 114.22, "gamma": 89.84}, "sites": [["Cu", "1a", 0, 0, 0], ["Cu", "1a", 0.2061, 0.736, 0.4715], ["Zn", "1a", 0.4732, 0.5179, 0.9916], ["Sn", "1a", 0.7311, 0.2601, 0.4845], ["Se", "1a", 0.5979, 0.1151, 0.7468], ["S", "1a", 0.1143, 0.6496, 0.7428], ["S", "1a", 0.3364, 0.3847, 0.2277], ["S", "1a", 0.8604, 0.8702, 0.2272]], "relaxed_in": "r²SCAN", "starting_structure": "a calculated one from the Materials Project"}, "ground_state": {"method": "r²SCAN", "program": "our DFT code", "energy_above_hull_meV_per_atom": 13, "magnetic_order": "none"}, "notes_on_the_results": {"notes": ["VASP then ran HSE06 on three of the defect's structures and on the perfect cell, with the atoms held. Those are the states that were stable in r²SCAN or might become so, and the hybrid hasn't tested any other charge. The valence-band top is the perfect cell's highest level, moved by HSE06's own step from its k-point to the true top, and the gap of 1.2 eV is HSE06's by our DFT code. These values leave out spin–orbit coupling, which hardly changes the ground state's gap. The step from the perfect cell's highest filled level to the valence-band top is 0.41 eV, by two HSE06 runs in our DFT code on r²SCAN's structures: the perfect supercell at its one k-point, and the crystal's own cell on a k-mesh. Having only one k-point shifts that level, usually downwards through the exact exchange, and counting the step from it cancels that error.", "As the Fermi level rises through the gap, the defect's charge goes from +1 to −1. (+1/−1) lies 0.80 eV above the valence-band top and 0.36 eV below the conduction-band bottom. It takes more than one electron at once (negative U), and there the charge 0 lies 0.14 eV higher.", "Counting from the valence-band top, the study from r²SCAN's energies, in the same gap, has (+1/−1) at 0.77 eV.", "At a charge of +1, it has 1 Sn at 2.07 Å and 1 Zn at 2.12 Å, where S had 2 Cu at 2.30 Å, 1 Zn at 2.35 Å and 1 Sn at 2.46 Å (of which 2 Cu are now 3.45 Å away), and lies 0.8 Å off the site. At a charge of −1, it has 1 Zn at 1.94 Å and 1 Cu at 2.23 Å, where S had 2 Cu at 2.30 Å, 1 Zn at 2.35 Å and 1 Sn at 2.46 Å (of which 1 Cu is now 3.66 Å away and 1 Sn is now 2.66 Å away), and lies 1.0 Å off the site.", "Not every starting structure settled in the search for a distortion that traps an electron at a charge of +1, so a lower state at a charge of 0 may have been missed."]}, "run_times": {"this_property": ["Our DFT code, r²SCAN single point (8 atoms, 72 k-points): 13 s on 4 vCPUs (AMD EPYC).", "Our DFT code, HSE06 single point with band energies (8 atoms, 100 k-points, bands at 2 k-points): 2.4 min on 16 vCPUs (AMD EPYC).", "Our DFT code, r²SCAN single point with band energies (8 atoms, 160 k-points, bands at 4 k-points): 27 s on 4 vCPUs (AMD EPYC).", "Our DFT code, r²SCAN DFPT permittivity and Born charges with their ground state (8 atoms, 4×4×4 k-mesh): 95 s on 16 vCPUs (AMD EPYC).", "Our DFT code, r²SCAN DFPT Γ-point phonons with their ground state (8 atoms, 4×4×4 k-mesh): 40 s on 16 vCPUs (AMD EPYC).", "pydefect, finite-size charge corrections, 33 runs: 2 to 4 s each on 4 vCPUs, summing to 77 s.", "Our DFT code, HSE06 single point of the perfect supercell for the step to the valence-band top (48 atoms, 1 k-point): 43 s on 16 vCPUs (Intel Xeon).", "Our DFT code, HSE06 single point with band edges for the step to the valence-band top (8 atoms, 125 k-points): 12 s on 16 vCPUs (Intel Xeon).", "Its runs, timed or not, include those on the perfect crystal, and the semilocal search for the defect's structures."]}}